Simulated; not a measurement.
{"formula": "C2H6Zn", "space_group": "P2_1/c", "property": "effective masses", "method": {"name": "r²SCAN+rVV10 without spin–orbit coupling or phonons, as the bare bands' conductivity masses, averaged over each edge's carriers at 300 K", "program": "The DFT code and BoltzTraP2 26.3.1", "known_error": "We have no test on crystals of molecules, whose masses depend strongly on the functional, and whose real carriers often hop as small polarons."}, "notes": ["A carrier's mass is the harmonic mean over directions.", "The distance to the next band is the least at one k-point, among the states within 0.1 eV of the edge.", "Coordinates of k are in the reciprocal axes of the conventional cell.", "The remaining notes are on the crystal's structure and ground state.", "In a crystal of molecules, the gap in r²SCAN+rVV10 was typically 35 to 45% narrower than by G₀W₀ in our tests."], "values": {"electron_mass_mₑ": 1.2, "electron_masses_by_direction_mₑ": {"at 4° from [10−1]": 0.89, "along b": 0.98, "at 8° from [101]": 2.2}, "electron_density_of_states_mass_mₑ": 1.1, "effective_density_of_conduction_states_at_300_K_per_cm3": 2.7e+19, "conduction_bottom_at": "Γ", "distance_to_the_next_conduction_band_eV": 0.16, "hole_mass_mₑ": 2.1, "hole_masses_by_direction_mₑ": {"at 5° from a": 1.5, "along b": 1.8, "at 5° from the normal to the ab plane": 4.7}, "hole_density_of_states_mass_mₑ": 8.4, "effective_density_of_valence_states_at_300_K_per_cm3": 6.1e+20, "valence_top_at": "near k = (0.26, 0.22, 0.26)", "distance_to_the_next_valence_band_eV": 0.0}, "structure": {"cell": {"a": 7.464, "b": 7.016, "c": 7.909, "beta": 127.13}, "sites": [["Zn", "4e", 0.2494, 0.0939, 0.2624], ["C", "4e", 0.065, 0.6115, 0.7423], ["C", "4e", 0.4287, 0.2001, 0.7761], ["H", "4e", 0.0804, 0.741, 0.6748], ["H", "4e", 0.1118, 0.0682, 0.8558], ["H", "4e", 0.1139, 0.6478, 0.8996], ["H", "4e", 0.3177, 0.0838, 0.6738], ["H", "4e", 0.4534, 0.6432, 0.5636], ["H", "4e", 0.5246, 0.2523, 0.2206]], "relaxed_in": "r²SCAN+rVV10", "starting_structure": "a measured one from the Crystallography Open Database"}, "ground_state": {"method": "r²SCAN+rVV10", "program": "dft", "energy_above_hull_meV_per_atom": 157, "magnetic_order": "none"}, "notes_on_the_results": {"notes": ["The remaining notes are on the crystal's structure and ground state.", "Its volume ends 14% smaller and its cell's b ends 6% shorter than in the measured structure from which it began. The calculation leaves out thermal and zero-point expansion."]}, "run_times": {"this_property": ["r²SCAN+rVV10 single point with band energies, 7 runs (36 atoms, 36 k-points): from 7 s (bands at 1 k-point) to 28 s (bands at 320 k-points) on 16 vCPUs (Intel Xeon), summing to 2.3 min.", "BoltzTraP2, band interpolation and Boltzmann transport (36 atoms, 6 bands, 843 irreducible k-points): 26 s on 4 vCPUs (Intel Xeon).", "Together these used 38 vCPU-minutes."]}}